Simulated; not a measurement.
{"formula": "CsCuC2", "space_group": "P4_2/mmc", "property": "electronic permittivity and Born charges", "method": {"name": "HSE06 perturbation theory, with the ions held, on the structure from r²SCAN", "program": "dft", "known_error": "In our tests of HSE06 on 19 crystals without moments, the electronic permittivity was typically 2% from the measured one, and at worst 35% too low."}, "notes": ["The indices and the reflectance, at normal incidence, hold well below the gap and above the vibrations, and the polarisability is by Clausius and Mossotti's relation. A single permittivity is a mean over directions, and the single index and the reflectance follow from the mean electronic permittivity. The principal indices are listed lowest first, and the birefringence is their spread.", "Tensors have x along a and y in the plane of a and b, and a Born tensor is that of the atom at its site's listed position, with a row for each direction of the field.", "The structure's stability wasn't tested in HSE06.", "The remaining notes are on the crystal's structure and ground state.", "In an intermetallic compound, boride, carbide or silicide of a transition metal, the gap in r²SCAN can be too wide as well as too narrow."], "structure": {"cell": {"a": 4.906, "c": 9.311}, "sites": [["Cs", "2e", 0, 0, 0.25], ["Cu", "2b", 0.5, 0.5, 0], ["C", "4k", 0.1271, 0.5, 0.5]], "relaxed_in": "r²SCAN", "starting_structure": "a calculated one from the Materials Cloud three-dimensional crystals database, as copied in the data set Massive Atomic Diversity"}, "values": {"electronic_permittivity": 3.06, "refractive_index": 1.75, "principal_refractive_indices": [1.602, 1.817, 1.817], "birefringence": 0.215, "reflectance_below_the_gap": 0.074, "electronic_polarisability_Å3_per_formula_unit": 10.9, "electronic_permittivity_tensor": [[3.3, 0, 0], [0, 3.3, 0], [0, 0, 2.57]], "born_charges_e": [{"site": "Cs", "mean": 1.22, "tensor": [[1.14, 0, 0], [0, 1.14, 0], [0, 0, 1.39]]}, {"site": "Cu", "mean": 0.08, "tensor": [[0.12, 0, 0], [0, -0.04, 0], [0, 0, 0.15]]}, {"site": "C", "mean": -0.65, "tensor": [[-0.41, 0, 0], [0, -0.76, 0], [0, 0, -0.77]]}]}, "ground_state": {"method": "r²SCAN", "program": "dft", "energy_above_hull_meV_per_atom": 265, "magnetic_order": "none"}, "run_times": {"this_property": ["HSE06 single point (8 atoms, 18 k-points): 8 s on 16 vCPUs (Intel Xeon).", "HSE06 DFPT permittivity and Born charges with their ground state (8 atoms, 18 k-points, further k-points of its own for the field's response): 42 s on 16 vCPUs (Intel Xeon).", "Together these used 13 vCPU-minutes."]}}